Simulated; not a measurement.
{"formula": "PrRhGe3", "space_group": "I4mm", "property": "surface energy and work function", "of": {"face": "(1 0 0)", "termination": "PrRhGe3, with PrRhGe3 at 2.21 Å beneath it as cut"}, "method": {"name": "r²SCAN on a slab", "program": "our DFT code", "known_error": "In our r²SCAN tests, work functions were 0.2 eV too low on average and up to 0.7 (37 faces of 16 crystals), and five elements' mean surface energies within 21% of measurement; compounds' are untested."}, "notes": ["The surface stress is rough: in our test on one face of a metal, it went from 0.8 to 1.9 N/m with the mesh and the thickness.", "The cut breaks 18.0 Pr–Ge (3.22 to 3.44 Å), 9.0 Pr–Rh (3.51 Å), 4.5 Ge–Ge (2.72 Å) and 4.5 Rh–Ge (2.44 Å) bonds per nm², for the two new faces together.", "The slab is bare and stoichiometric. A learned potential (PET-OMat) chose its cut and starting positions, from which r²SCAN relaxed it. A reconstruction may have been missed, and no other thickness was tried.", "The remaining notes are on the crystal's structure and ground state.", "Pr is calculated as trivalent, with its 4f electrons held in the core, so their moment and levels are left out. Its PAW file is pslibrary's, regenerated with an added f projector that was set by agreement with VASP."], "structure": {"cell": {"a": 4.418, "c": 10.046}, "sites": [["Pr", "2a", 0, 0, 0], ["Rh", "2a", 0, 0, 0.3404], ["Ge", "2a", 0, 0, 0.579], ["Ge", "4b", 0, 0.5, 0.2377]], "relaxed_in": "r²SCAN", "starting_structure": "a calculated one from the Materials Project", "slab": {"atoms": 30, "thickness_A": 13.3, "surface_cell": {"a": 4.42, "b": 10.05, "gamma": 90.0}}}, "values": {"surface_energy_J_per_m2": 1.01, "work_function_eV": 4.08, "tensile_surface_stress_averaged_over_directions_N_per_m": 2.4, "outer_atoms_move_out_from_slab_middle_A": {"Pr": -0.24, "Ge": 0.09, "Rh": -0.14}}, "ground_state": {"method": "r²SCAN", "program": "our DFT code", "energy_above_hull_meV_per_atom": 0, "magnetic_order_without_4f_moments": "none"}, "run_times": {"this_property": ["The learned potential PET-OMat, first guess at the structure, which DFT may not use (5 atoms): 8 s on 4 vCPUs (Intel Xeon).", "The learned potential PET-OMat, screening and relaxations of candidate slabs, 3 runs (at most 112 atoms): from 31 s (1 face) to 2.4 min (12 faces) on 16 vCPUs, summing to 3.7 min.", "Our DFT code, r²SCAN relaxation in a fixed cell (30 atoms, 36 k-points, cell with vacuum, 5 steps): 2.6 min on 4 vCPUs (Intel Xeon 6975P-C).", "Our DFT code, r²SCAN single point, 3 runs: from 60 s (5 atoms, 2,340 k-points) to 3.0 min (30 atoms, 78 k-points, cell with vacuum) on 4 vCPUs (Intel Xeon), summing to 5.3 min.", "Our DFT code, r²SCAN relaxation in a fixed cell, 3 runs (cell with vacuum): from 23 s (15 atoms, 81 k-points, 6 steps) to 2.4 min (40 atoms, 35 k-points, 5 steps) on 16 vCPUs (AMD EPYC), summing to 3.6 min.", "Our DFT code, r²SCAN single point, 2 runs: 15 s (5 atoms, 13×13×13 k-mesh) and 42 s (15 atoms, 169 k-points, cell with vacuum) on 4 vCPUs (AMD EPYC).", "Our DFT code, r²SCAN single point, 3 runs: from 40 s (20 atoms, 169 k-points, cell with vacuum) to 2.1 min (40 atoms, 70 k-points, cell with vacuum) on 16 vCPUs (AMD EPYC), summing to 3.7 min.", "Together these used 3.5 vCPU-hours.", "These runs were for 4 cuts of its faces together."]}}